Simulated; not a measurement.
{"formula": "K3Np2PuSe6", "space_group": "C2/m", "property": "band gap", "method": {"name": "HSE06, without phonons or spin–orbit coupling", "program": "dft", "known_error": "We have no test on such magnets, and in our tests on four magnetic dioxides of actinides HSE06 missed the measured gap by 0.3 eV on average."}, "notes": ["The least direct gap is taken within one spin.", "Spin–orbit coupling, which is left out, splits a partly filled f shell, and may change this gap markedly.", "Coordinates of k are in the reciprocal axes of the conventional cell.", "The remaining notes are on the crystal's structure and ground state.", "A partly filled 5f shell has several states in r²SCAN, and a calculation can end in one that is up to 0.1 eV per atom above the lowest, with another gap and another ranking of the magnetic orders.", "The ground state's moments on neptunium and plutonium are the spins alone, without the orbital moments that spin–orbit coupling brings. The real moments on neptunium and plutonium, and their order, may be quite different, or they may vanish.", "r²SCAN puts the filled 5f levels of neptunium and plutonium too high and the empty ones too low, so the real gap may be much wider than r²SCAN's.", "r²SCAN+rVV10 can choose the wrong magnetic order, or give one to a crystal that really has none."], "caution": "Some of these results are doubtful; see the notes after them.", "values": {"band_gap_eV": 1.68, "gap_type": "indirect", "valence_top_at": "Γ", "conduction_bottom_at": "zone-boundary point k = (0.5, 0.5, −0.5)", "least_direct_gap_eV": 1.77, "least_direct_gap_at": "zone-boundary point k = (0, 1, 0)", "band_gap_with_spin_orbit_eV": null}, "structure": {"cell": {"a": 7.442, "b": 12.918, "c": 7.936, "beta": 108.19}, "sites": [["K", "2a", 0, 0, 0], ["K", "4g", 0, 0.3337, 0], ["Np", "4h", 0, 0.167, 0.5], ["Pu", "2d", 0, 0.5, 0.5], ["Se", "4i", 0.239, 0, 0.712], ["Se", "8j", 0.2367, 0.3332, 0.7116]], "relaxed_in": "r²SCAN+rVV10", "starting_structure": "a calculated one from the Alexandria database"}, "ground_state": {"method": "r²SCAN+rVV10", "program": "dft", "energy_above_hull_meV_per_atom": 0, "band_gap_eV": 0.6, "band_gap_with_spin_orbit_eV": 0.5, "magnetic_order": "ferromagnetic"}, "notes_on_the_results": {"notes": ["Both edges belong to the majority spin.", "HSE06's state is the lower of two that were found with the d or f orbitals filled differently, by 1 meV per atom.", "HSE06 with spin–orbit coupling isn't set up here for magnets. The change that the coupling makes in r²SCAN+rVV10 would leave a gap of 1.58 eV, but what it does to this partly filled shell there needn't hold in HSE06."]}, "run_times": {"this_property": ["HSE06 single point with band energies, 2 runs (12 atoms, 3×3×3 k-mesh, bands at 6 k-points, spin-polarised): 23 to 27 min each on 16 vCPUs.", "PBEsol+U single point, 2 runs (12 atoms, 8 k-points, spin-polarised): 44 s to 3.6 min each on 4 vCPUs (Intel Xeon).", "PBEsol+U search for the lowest filling of the orbitals (12 atoms, 8 k-points, spin-polarised, light settings): 11 min on 4 vCPUs (Intel Xeon).", "Together these used 14 vCPU-hours."]}}